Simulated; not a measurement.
{"formula": "GdRuGa3", "space_group": "Pm-3m", "property": "plasma frequency and Fermi velocity", "method": {"name": "r²SCAN", "program": "The DFT code and BoltzTraP2 26.3.1", "known_error": "In our tests on 28 metals, its plasma frequencies missed the measured ones by 13% in the median and were mostly too high, most of all in the magnets Fe and FeSn, at 1.7 and 2.6 times the measured."}, "notes": ["BoltzTraP2 interpolated the bands from 528 irreducible k-points. The sums over the Fermi surface are at 300 K, without spin–orbit coupling. The plasma frequency is Drude's, unscreened. All electrons are taken to have one mean free path λ, which isn't calculated. Correlations that make electrons heavier are left out.", "These are the figures of the magnetic order that is given, and can change much with that order.", "The remaining notes are on the crystal's structure and ground state.", "A non-collinear magnetic order, of which none was calculated, may be lower.", "r²SCAN can choose the wrong magnetic order in a metal."], "caution": "The crystal's structure or ground state is in some doubt; see the notes after the results.", "structure": {"cell": {"a": 6.415}, "sites": [["Gd", "3c", 0, 0.5, 0.5], ["Ru", "3d", 0.5, 0, 0], ["Ga", "1b", 0.5, 0.5, 0.5], ["Ga", "8g", 0.2076, 0.2076, 0.2076]], "relaxed_in": "r²SCAN", "starting_structure": "a calculated one from the Materials Project"}, "values": {"plasma_frequency_eV": 3.26, "rms_fermi_velocity_1e5_m_per_s": 4.53, "resistivity_times_mean_free_path_1e-16_ohm_m2": 22.5, "spin_polarisation_of_current_percent": 2}, "ground_state": {"method": "r²SCAN", "program": "dft", "energy_above_hull_meV_per_atom": 17, "magnetic_order": "ferrimagnetic", "kind_of_order_is_decided_in_this_method": false}, "notes_on_the_results": {"notes": ["The mean plasma frequency is 2.33 eV for the majority spin and 2.29 eV for the minority spin, which add in squares. In these sums the two spins have 0.19 and 0.16 states per eV and atom, with root-mean-square velocities of 4.43 and 4.63 × 10⁵ m/s. With one relaxation time, the current's spin polarisation is 2%, in favour of the majority spin.", "The remaining notes are on the crystal's structure and ground state.", "The magnetic order is undecided, since the lowest states are too close to rank with confidence."]}, "run_times": {"this_property": ["r²SCAN single point with band energies, 8 runs (15 atoms, 500 k-points, spin-polarised): from 30 s (bands at 36 k-points) to 1.8 min (bands at 320 k-points) on 16 vCPUs (AMD EPYC), summing to 8.3 min.", "BoltzTraP2, band interpolation and Boltzmann transport, 4 runs (15 atoms, 12 bands): from 3 s (36 irreducible k-points) to 5 s (528 irreducible k-points) on 4 vCPUs (Intel Xeon), summing to 17 s.", "Together these used 2.2 vCPU-hours."]}}